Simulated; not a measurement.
{"formula": "Ba2ZnSi2S7", "space_group": "C2/c", "property": "band gap under pressure", "method": {"name": "r²SCAN+rVV10, from cells of slightly less and more volume with the shape and atoms relaxed, at 0 K", "program": "dft", "known_error": "In our tests of r²SCAN on nine mostly stiff crystals without moments, the gap's dE/d ln V was on average 1.0 eV from the measured one and its dE/dP 7 meV per GPa, though a soft crystal's error per GPa can be many times that."}, "notes": ["The remaining notes are on the crystal's structure and ground state.", "The gap in r²SCAN+rVV10 is typically 20 to 30% too narrow, by our tests."], "caution": "Some of these results are doubtful; see the notes after them.", "structure": {"cell": {"a": 10.141, "b": 12.705, "c": 10.111, "beta": 112.51}, "sites": [["Ba", "8f", 0.2281, 0.0471, 0.4706], ["Zn", "4e", 0, 0.744, 0.25], ["Si", "8f", 0.1163, 0.2892, 0.1341], ["S", "4e", 0, 0.369, 0.25], ["S", "8f", 0.0241, 0.3694, 0.9356], ["S", "8f", 0.107, 0.1264, 0.1351], ["S", "8f", 0.1795, 0.143, 0.751]], "relaxed_in": "r²SCAN+rVV10", "starting_structure": "a guess, made by putting other elements into another crystal's structure, and relaxing or resizing it with learned potentials"}, "values": {"gap_slope_with_pressure_meV_per_GPa": 32.7, "gap_slope_with_log_volume_eV": -1.43, "least_direct_gap_slope_with_log_volume_eV": -0.88, "hydrostatic_bulk_modulus_GPa": 43.7}, "ground_state": {"method": "r²SCAN+rVV10", "program": "dft", "energy_above_hull_meV_per_atom": 12, "band_gap_eV": 3.16, "magnetic_order": "none"}, "notes_on_the_results": {"notes": ["With 2% less and more volume (steps of 0.02 in ln V), and the shape and atoms relaxed, the pressure changes by +0.91 and −0.84 GPa, which is a bulk modulus of 43.7 GPa. Each 1% of volume changes a by 0.27%, b by 0.41% and c by 0.27%, and the angles too.", "The r²SCAN+rVV10 gap changes by +26 meV when squeezed and by −31 meV when stretched, so dE/d ln V is −1.43 eV and dE/dP is 32.7 meV per GPa.", "The least direct gap changes by +14 meV when squeezed and by −21 meV when stretched, so its dE/d ln V is −0.88 eV and its dE/dP is 20.2 meV per GPa.", "A slope of under 1 eV in the volume is within the method's error, so even its sign is unsure."]}, "run_times": {"this_property": ["r²SCAN+rVV10 relaxation in a fixed cell, 7 runs (24 atoms, 84 k-points): from 22 s (2 steps) to 50 s (6 steps) on 16 vCPUs, summing to 4.5 min.", "r²SCAN+rVV10 single point with band energies, 3 runs (24 atoms, 18 k-points): from 11 s (bands at 24 k-points) to 16 s (bands at 35 k-points) on 16 vCPUs (AMD EPYC), summing to 38 s.", "Together these used 82 vCPU-minutes."]}}